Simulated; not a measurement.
{"formula": "RhPSe", "space_group": "P2_13", "property": "quasiparticle band gap", "method": {"name": "G₀W₀ from r²SCAN with the DFT code's correction for the incomplete basis, without phonons or spin–orbit coupling, but for the values that name the coupling", "program": "The DFT code, with the basis correction from", "known_error": "In our tests on 13 compounds of Ru, Pd, Os, Ir or Pt, G₀W₀ from r²SCAN with the basis correction and the self-energy's diagonal alone missed 8 measured band gaps by 0.1 eV on average (by 13% in the median) and by 0.3 at worst, and was too wide in 5 and too narrow in 3. It lay from 0.12 eV below to 0.54 eV above the 5 measured optical gaps, which excitons can lower, and differed from them by 10% in the median. Spin–orbit coupling was included in those tests. No compound of Rh was in those tests."}, "notes": ["For the gap with spin–orbit coupling, each band edge is moved as the coupling moves it in r²SCAN.", "Coordinates of k are in the reciprocal axes of the conventional cell.", "The remaining notes are on the crystal's structure and ground state.", "A real form can lie above another if it is made at high pressure or temperature. DFT can also misrank two forms, as r²SCAN puts rutile above anatase, and hcp Co above bcc."], "values": {"band_gap_eV": 1.63, "gap_type": "indirect", "valence_top_at": "near k = (0.4, 0.4, 0)", "conduction_bottom_at": "near k = (0.43, 0.43, 0.43)", "least_direct_gap_eV": 1.93, "least_direct_gap_at": "near k = (0.39, 0, 0.32)", "numerical_error_eV": 0.26, "quasiparticle_weight_at_valence_top": 0.77, "quasiparticle_weight_at_conduction_bottom": 0.76, "gap_between_the_same_states_in_r²SCAN_eV": 1.38, "gap_between_the_same_states_with_bare_exchange_eV": 6.7, "band_gap_with_spin_orbit_eV": 1.6, "valence_top_with_spin_orbit_at": "near k = (0.4, 0, 0.39)", "least_direct_gap_with_spin_orbit_eV": 1.91}, "structure": {"cell": {"a": 5.826}, "sites": [["Rh", "4a", 0.0138, 0.0138, 0.0138], ["P", "4a", 0.6135, 0.6135, 0.6135], ["Se", "4a", 0.3847, 0.3847, 0.3847]], "relaxed_in": "r²SCAN", "starting_structure": "a calculated one from the Materials Project"}, "ground_state": {"method": "r²SCAN", "program": "dft", "energy_above_hull_meV_per_atom": 20, "band_gap_eV": 1.37, "magnetic_order": "none"}, "notes_on_the_results": {"notes": ["On 64 k-points, with the screening and the empty bands cut off at 100 eV, G₀W₀'s gap is an unconverged 1.92 eV between the final edge states. Extrapolating the mesh, from 32 and 64 points, changes that by 0.00 eV. The DFT code's own correction for the incomplete basis, taken from two further runs on that finer mesh, one without it and one with it and with the program's own choice of bands and screening cutoff, changes it by −0.29 eV. An edge lies between the mesh's points, where the correction is interpolated. The numerical error is about ±0.26 eV, mostly from the basis. The basis's share of that error isn't measured for this crystal, but is taken as 40% of the correction, and at least 0.25 eV.", "The compact d levels of Rh converge very slowly with the basis in GW, so where they form a band edge, the gap rests on the DFT code's correction for that basis, and may be off by a few tenths of an eV. Its accuracy isn't established for Rh, where the error may be larger.", "As is usual, this G₀W₀ takes only the self-energy's diagonal, and linearises the quasiparticle equation. The weights Z are from the runs without the basis correction.", "The DFT code gives the quasiparticle levels and their correction for the basis, and our own scripts extrapolate them in k-points and interpolate them onto a denser mesh of k-points.", "The remaining notes are on the crystal's structure and ground state.", "The crystal lies 20 meV per atom above another structure of this formula, one from Alexandria in space group Pca2_1."]}, "run_times": {"this_property": ["G₀W₀@r²SCAN quasiparticle energies with their ground state (12 atoms, 32 k-points, 525 bands, 100 eV screening cutoff): 42 s on 4 vCPUs (AMD EPYC).", "G₀W₀@r²SCAN quasiparticle energies with their ground state (12 atoms, 4×4×4 k-mesh, 525 bands, 100 eV screening cutoff): 37 s on 16 vCPUs (AMD EPYC).", "r²SCAN single point with band energies, 2 runs (12 atoms, 54 k-points): 8 s (bands at 7 k-points) and 8 s (bands at 5 k-points) on 4 vCPUs (AMD EPYC).", "G₀W₀@r²SCAN quasiparticle energies without the basis correction, with their ground state (12 atoms, 4×4×4 k-mesh, 525 bands, 100 eV screening cutoff): 85 s on 4 vCPUs (Intel Xeon).", "G₀W₀@r²SCAN quasiparticle energies with the basis correction, with their ground state (12 atoms, 4×4×4 k-mesh, 357 bands, 100 eV screening cutoff): 81 s on 4 vCPUs (Intel Xeon).", "r²SCAN+SOC single point with band energies (12 atoms, 54 k-points, with a search for the band edges over many further k-points): 26 s on 16 vCPUs (AMD EPYC).", "Together these used 32 vCPU-minutes."]}}